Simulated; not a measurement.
{"formula": "Ca3SbN", "space_group": "Pm-3m", "property": "band gap under pressure", "method": {"name": "r²SCAN, from cells of slightly less and more volume with the shape and atoms relaxed, at 0 K", "program": "our DFT code", "known_error": "In our tests of r²SCAN on nine mostly stiff crystals without moments, the gap's dE/d ln V was on average 1.0 eV from the measured one and its dE/dP 7 meV per GPa, though a soft crystal's error per GPa can be many times that."}, "notes": ["The slopes leave out spin–orbit coupling, which can change them.", "The remaining notes are on the crystal's structure and ground state.", "With spin–orbit coupling a gap in r²SCAN is usually too narrow, so it needn't be nearer the real one than the gap without."], "caution": "The crystal's structure or ground state is in some doubt; see the notes after the results.", "values": {"gap_slope_with_pressure_meV_per_GPa": -27.1, "gap_slope_with_log_volume_eV": 1.7, "least_direct_gap_slope_with_log_volume_eV": 1.7, "hydrostatic_bulk_modulus_GPa": 62.7}, "structure": {"cell": {"a": 4.846}, "sites": [["Ca", "3c", 0, 0.5, 0.5], ["Sb", "1a", 0, 0, 0], ["N", "1b", 0.5, 0.5, 0.5]], "relaxed_in": "r²SCAN", "starting_structure": "a calculated one from the Materials Project"}, "ground_state": {"method": "r²SCAN", "program": "our DFT code", "energy_above_hull_meV_per_atom": 0, "band_gap_eV": 0.74, "band_gap_with_spin_orbit_eV": 0.64, "magnetic_order": "none"}, "repeats": [{"of": "a calculation under pressure", "report": ["This is VASP's calculation of the response to pressure, in r²SCAN, after the crystal was relaxed again.", "Under pressure: with 2% less and more volume (steps of 0.02 in ln V), and the shape and atoms relaxed, the pressure changes by +1.31 and −1.19 GPa, which is a bulk modulus of 62.6 GPa.", "The r²SCAN gap changes by −36 meV when squeezed and by +34 meV when stretched, so dE/d ln V is 1.76 eV and dE/dP is −28.1 meV per GPa.", "The gap stays direct, so the least direct gap has the same slope.", "To allow for noise, this repeat takes a kink 1.5 times as large as a first run would. It may leave a strained cell's shape less fully relaxed, and doesn't refine its search for the band edges."], "run_times": {"this_calculation": ["The learned potential PET-OMat, finite-difference Hessian to precondition DFT's relaxation, 4 runs (5 atoms): 1 to 12 s each on 4 vCPUs, summing to 15 s."]}}], "notes_on_the_results": {"notes": ["With 2% less and more volume (steps of 0.02 in ln V), and the shape and atoms relaxed, the pressure changes by +1.31 and −1.20 GPa, which is a bulk modulus of 62.7 GPa.", "The r²SCAN gap changes by −35 meV when squeezed and by +33 meV when stretched, so dE/d ln V is 1.70 eV and dE/dP is −27.1 meV per GPa.", "The gap stays direct, so the least direct gap has nearly the same slope.", "The remaining notes are on the crystal's structure and ground state.", "Learned potentials relaxed some other structures of this formula and put them higher, and DFT didn't calculate them, so one may still be lower.", "Without spin–orbit coupling, a narrow gap in r²SCAN of a compound of Sb, Te, Hg or Tl can be too wide as well as too narrow."]}, "run_times": {"this_property": ["Our DFT code, r²SCAN relaxation in a fixed cell, 3 runs (5 atoms, 500 k-points, 1 step): 6 to 7 s each on 4 vCPUs (AMD EPYC), summing to 19 s.", "Our DFT code, r²SCAN single point with band energies, 3 runs (5 atoms, 256 k-points, bands at 19 k-points): 6 to 7 s each on 4 vCPUs (AMD EPYC), summing to 20 s.", "Together these used 2.6 vCPU-minutes."]}}